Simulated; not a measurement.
{"formula": "LaSc2In3", "space_group": "P4/mmm", "property": "plasma frequency and Fermi velocity", "method": {"name": "r²SCAN", "program": "The DFT code and BoltzTraP2 26.3.1", "known_error": "In our tests on 28 metals, its plasma frequencies missed the measured ones by 13% in the median and were mostly too high, most of all in the magnets Fe and FeSn, at 1.7 and 2.6 times the measured."}, "notes": ["BoltzTraP2 interpolated the bands from 140 irreducible k-points. The sums over the Fermi surface are at 300 K, without spin–orbit coupling. The plasma frequency is Drude's, unscreened. All electrons are taken to have one mean free path λ, which isn't calculated. Correlations that make electrons heavier are left out."], "structure": {"cell": {"a": 3.642, "c": 11.304}, "sites": [["La", "1a", 0, 0, 0], ["Sc", "2g", 0, 0, 0.3488], ["In", "1d", 0.5, 0.5, 0.5], ["In", "2h", 0.5, 0.5, 0.1988]], "relaxed_in": "r²SCAN", "starting_structure": "a calculated one from the Alexandria database"}, "values": {"plasma_frequency_eV": 3.01, "rms_fermi_velocity_1e5_m_per_s": 3.82, "resistivity_times_mean_free_path_1e-16_ohm_m2": 23.6, "lowest_plasma_frequency_eV": 1.84, "highest_plasma_frequency_eV": 3.45, "resistivity_times_mean_free_path_along_best_axis_1e-16_ohm_m2": 18.5, "resistivity_times_mean_free_path_along_worst_axis_1e-16_ohm_m2": 51.9}, "ground_state": {"method": "r²SCAN", "program": "dft", "energy_above_hull_meV_per_atom": 36, "magnetic_order": "none"}, "notes_on_the_results": {"notes": ["The plasma frequency is 3.45 eV in the ab plane and 1.84 along c, with a root mean square of 3.01. On their own k-mesh, these sums have 0.59 states per eV and atom at the Fermi level.", "The resistivity times λ is 18.5 × 10⁻¹⁶ Ω m² in the ab plane and 51.9 along c, with a harmonic mean of 23.6."]}, "run_times": {"this_property": ["r²SCAN single point with band energies, 2 runs (6 atoms, 288 k-points): 12 s (bands at 60 k-points) and 18 s (bands at 140 k-points) on 4 vCPUs (AMD EPYC).", "r²SCAN single point with band energies (6 atoms, 288 k-points, bands at 320 k-points): 11 s on 16 vCPUs (AMD EPYC).", "BoltzTraP2, band interpolation and Boltzmann transport, 2 runs (6 atoms, 7 bands): 4 s (60 irreducible k-points) and 4 s (140 irreducible k-points) on 4 vCPUs (AMD EPYC).", "Together these used 5.5 vCPU-minutes."]}}